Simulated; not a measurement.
{"material": "amorphous B₀.₆La₀.₄O₀.₉₁N₀.₃₉ on monolayer WSe₂", "family": "amorphous insulators on monolayer channels", "design": {"channel": "WSe2", "host": "B", "guest": "La", "share": 0.4, "nitrogen": 0.3}, "what": "one cell of amorphous B₀.₆La₀.₄O₀.₉₁N₀.₃₉", "formula": "La20B30N20O45", "method": "Quenched from the melt with the learned potential PET-MAD, which also gave the vibrations, and relaxed with its cell in r²SCAN (our DFT code). The gap with vibrations is from one snapshot, so its difference from the gap at rest is noisy. A gap is at Γ. It passes over one filled level for every 20 anions, and up to as many empty ones that are spread over fewer than ten atoms. The optical permittivity is from r²SCAN in VASP.", "check_against_measurements": {"summary": "This method failed its check, against 20 barriers for holes by photoemission on MoS₂ and WS₂ of one or more layers. A change of insulator was 1.31 eV off (root mean square), where 0.5 was allowed and predicting no change gives 1.28. The values were 1.0 eV off, and the worst, one each of TiO₂ and ZnO, 2.5 eV. Three changes of channel on silica were 0.95 eV off, against 0.57. Six conduction edges by internal photoemission were from 0.4 eV too low to 1.4 eV too high. These figures are from before hydrogen was tethered to the anions in the melt. The channel's gap, which the barrier for electrons subtracts, is unchecked, as are the density, the permittivity and the bonds.", "properties": {}}, "caveats": ["By our own rule, a cell is partly crystallised if its cations' strongest Bragg peak is over half a perfect crystal's. Glassy ones have 0.15 to 0.4 of it, and some lie between.", "The hybrid's gaps of these glasses can miss those of real films by about 2 eV either way. Silica's is 9.9 eV against a measured 8.9 (Afanas'ev and Stesmans, 2000)."], "quench_ps": 14.1, "partly_crystallised": false, "density_g_cm3": 4.541, "optical_permittivity_zz": 3.78, "gap_ev": {"r2scan": 3.203, "hse06": 4.136, "dielectric_dependent_pbe0": 5.0, "dielectric_dependent_pbe0_with_vibrations": 4.701}, "cations": {"B": {"anions_around": 2.867, "median_bond_angstrom": 1.402}, "La": {"anions_around": 7.6, "median_bond_angstrom": 2.571}}, "largest_force_left_ev_angstrom": 0.042, "structure_from_learned_potential": {"lattice_angstrom": [[11.474, 0.0, 0.0], [0.0, 11.474, 0.0], [0.0, 0.0, 11.474]], "sites_fractional": [["B", 0.472, 0.5009, 0.0366], ["O", 0.3157, 0.1496, 0.53], ["O", 0.5957, 0.1118, 0.5701], ["O", 0.0092, 0.323, 0.8691], ["N", 0.217, 0.9239, 0.1949], ["O", 0.5506, 0.8734, 0.1328], ["B", 0.6072, 0.0106, 0.6154], ["B", 0.2257, 0.2694, 0.0285], ["N", 0.7947, 0.3733, 0.4007], ["La", 0.2978, 0.6462, 0.9332], ["N", 0.8337, 0.2275, 0.7886], ["O", 0.1812, 0.3229, 0.124], ["La", 0.0014, 0.5869, 0.6822], ["La", 0.5128, 0.6756, 0.2101], ["La", 0.1217, 0.1413, 0.2272], ["O", 0.3641, 0.0942, 0.819], ["O", 0.3085, 0.4061, 0.539], ["La", 0.3599, 0.0041, 0.0513], ["La", 0.6495, 0.3608, 0.2224], ["O", 0.3537, 0.1247, 0.2067], ["B", 0.3469, 0.8382, 0.7171], ["B", 0.2773, 0.0543, 0.7423], ["N", 0.2393, 0.8184, 0.3969], ["O", 0.409, 0.298, 0.7831], ["B", 0.4426, 0.1852, 0.8247], ["B", 0.1738, 0.8363, 0.1167], ["O", 0.3402, 0.6368, 0.3415], ["N", 0.2105, 0.032, 0.3831], ["O", 0.2244, 0.2447, 0.3738], ["N", 0.7112, 0.5698, 0.9106], ["O", 0.9535, 0.1744, 0.0795], ["N", 0.9337, 0.5718, 0.897], ["La", 0.655, 0.5251, 0.5076], ["O", 0.7889, 0.4804, 0.0954], ["B", 0.2533, 0.5089, 0.5508], ["B", 0.1223, 0.8152, 0.8885], ["O", 0.6919, 0.6158, 0.3055], ["N", 0.2958, 0.9379, 0.7013], ["O", 0.8051, 0.0586, 0.4373], ["B", 0.0438, 0.6221, 0.9237], ["B", 0.2596, 0.135, 0.4263], ["O", 0.4359, 0.3144, 0.1874], ["La", 0.8068, 0.2316, 0.5691], ["N", 0.1055, 0.6991, 0.8423], ["N", 0.8483, 0.8492, 0.1131], ["N", 0.638, 0.9191, 0.6757], ["B", 0.2267, 0.9235, 0.3245], ["B", 0.951, 0.9205, 0.8036], ["O", 0.6473, 0.8682, 0.3923], ["O", 0.0771, 0.9048, 0.8151], ["B", 0.8198, 0.5961, 0.8525], ["B", 0.3411, 0.7482, 0.3859], ["B", 0.8523, 0.9379, 0.0273], ["La", 0.6352, 0.3724, 0.8246], ["O", 0.2984, 0.6045, 0.6078], ["B", 0.6998, 0.527, 0.0293], ["N", 0.3938, 0.7341, 0.7374], ["O", 0.8037, 0.6437, 0.7363], ["B", 0.1166, 0.6183, 0.1383], ["B", 0.8919, 0.3536, 0.3426], ["B", 0.9235, 0.0437, 0.4406], ["O", 0.5277, 0.1793, 0.3145], ["B", 0.5697, 0.7974, 0.448], ["O", 0.6405, 0.3514, 0.6197], ["O", 0.8438, 0.6423, 0.447], ["O", 0.4555, 0.7956, 0.4012], ["O", 0.2764, 0.3301, 0.9388], ["N", 0.1097, 0.5786, 0.023], ["O", 0.9856, 0.3345, 0.285], ["N", 0.9054, 0.9574, 0.697], ["N", 0.553, 0.1727, 0.8742], ["O", 0.1389, 0.5157, 0.5134], ["N", 0.8974, 0.9407, 0.916], ["O", 0.4989, 0.5617, 0.6723], ["O", 0.7916, 0.0421, 0.0653], ["La", 0.6058, 0.7265, 0.7857], ["B", 0.3766, 0.3663, 0.8845], ["N", 0.5845, 0.5221, 0.0844], ["La", 0.2975, 0.4341, 0.2782], ["La", 0.8109, 0.8449, 0.5463], ["La", 0.1125, 0.9395, 0.5771], ["O", 0.9669, 0.9339, 0.418], ["O", 0.8869, 0.678, 0.2508], ["La", 0.0351, 0.1239, 0.8852], ["La", 0.1311, 0.2841, 0.5701], ["O", 0.6533, 0.2809, 0.0215], ["O", 0.4761, 0.7493, 0.9904], ["O", 0.5476, 0.1094, 0.0797], ["O", 0.5224, 0.4349, 0.3864], ["O", 0.378, 0.5444, 0.1058], ["O", 0.6255, 0.88, 0.9329], ["O", 0.2038, 0.1509, 0.015], ["O", 0.1188, 0.7377, 0.1709], ["B", 0.4022, 0.6269, 0.6668], ["B", 0.5833, 0.1886, 0.9983], ["O", 0.9954, 0.1312, 0.4869], ["N", 0.9628, 0.3634, 0.6604], ["La", 0.0787, 0.6832, 0.3858], ["N", 0.4493, 0.4575, 0.9201], ["B", 0.8696, 0.7616, 0.1757], ["O", 0.6068, 0.7271, 0.5358], ["B", 0.8453, 0.1417, 0.1169], ["B", 0.9295, 0.3111, 0.7714], ["La", 0.9772, 0.4122, 0.0587], ["B", 0.8001, 0.6419, 0.3382], ["N", 0.1909, 0.8433, 0.9914], ["O", 0.7859, 0.1871, 0.2067], ["O", 0.1774, 0.1155, 0.7198], ["O", 0.0224, 0.7532, 0.5695], ["B", 0.556, 0.8371, 0.0175], ["La", 0.7301, 0.0427, 0.8297], ["O", 0.118, 0.5428, 0.2305], ["La", 0.6571, 0.025, 0.2529], ["B", 0.4398, 0.203, 0.2309], ["La", 0.4751, 0.278, 0.5124]]}, "structure_after_r2scan": {"lattice_angstrom": [[11.339, 0.131, -0.061], [0.131, 11.695, 0.05], [-0.061, 0.05, 11.315]], "sites_fractional": [["B", 0.4671, 0.5014, 0.0361], ["O", 0.3233, 0.1482, 0.5426], ["O", 0.5949, 0.1179, 0.5845], ["O", 0.9948, 0.328, 0.8737], ["N", 0.2242, 0.9245, 0.1978], ["O", 0.5491, 0.8694, 0.132], ["B", 0.5994, 0.0125, 0.6174], ["B", 0.2259, 0.2714, 0.0279], ["N", 0.7978, 0.3787, 0.4], ["La", 0.2957, 0.651, 0.9279], ["N", 0.8283, 0.2277, 0.7843], ["O", 0.1793, 0.322, 0.1249], ["La", 0.0008, 0.5901, 0.6801], ["La", 0.5097, 0.6743, 0.2096], ["La", 0.1353, 0.1373, 0.228], ["O", 0.3608, 0.1029, 0.8034], ["O", 0.3028, 0.4107, 0.524], ["La", 0.3685, 0.0059, 0.0432], ["La", 0.6533, 0.3572, 0.2218], ["O", 0.3697, 0.1153, 0.2036], ["B", 0.3441, 0.8417, 0.7063], ["B", 0.2751, 0.0608, 0.7258], ["N", 0.238, 0.8192, 0.4033], ["O", 0.4023, 0.3057, 0.7784], ["B", 0.4352, 0.1924, 0.8186], ["B", 0.1826, 0.838, 0.1183], ["O", 0.3286, 0.6333, 0.3511], ["N", 0.2227, 0.0304, 0.391], ["O", 0.2525, 0.2364, 0.3706], ["N", 0.7076, 0.5669, 0.9073], ["O", 0.9606, 0.1723, 0.0881], ["N", 0.933, 0.5752, 0.896], ["La", 0.6582, 0.5254, 0.5068], ["O", 0.7892, 0.4795, 0.0958], ["B", 0.2436, 0.5063, 0.5554], ["B", 0.1209, 0.823, 0.8895], ["O", 0.69, 0.62, 0.3038], ["N", 0.2967, 0.9433, 0.6941], ["O", 0.7965, 0.051, 0.4389], ["B", 0.0405, 0.6314, 0.9234], ["B", 0.2751, 0.1302, 0.4337], ["O", 0.4332, 0.3092, 0.1846], ["La", 0.8021, 0.2261, 0.5688], ["N", 0.0967, 0.7109, 0.8428], ["N", 0.8594, 0.8192, 0.0758], ["N", 0.63, 0.9188, 0.6741], ["B", 0.2339, 0.9236, 0.3302], ["B", 0.9478, 0.9319, 0.8052], ["O", 0.6411, 0.8642, 0.3917], ["O", 0.0749, 0.914, 0.8177], ["B", 0.8163, 0.5939, 0.8496], ["B", 0.3363, 0.7426, 0.3926], ["B", 0.8654, 0.9324, 0.0318], ["La", 0.63, 0.3754, 0.8251], ["O", 0.2817, 0.5852, 0.6377], ["B", 0.6969, 0.5256, 0.0286], ["N", 0.3878, 0.7359, 0.7261], ["O", 0.7981, 0.638, 0.7299], ["B", 0.1217, 0.6216, 0.138], ["B", 0.9068, 0.3574, 0.366], ["B", 0.9174, 0.0382, 0.4351], ["O", 0.533, 0.1837, 0.3193], ["B", 0.5691, 0.7925, 0.4511], ["O", 0.6397, 0.3538, 0.6166], ["O", 0.8475, 0.6433, 0.4436], ["O", 0.4547, 0.7808, 0.4047], ["O", 0.2703, 0.3341, 0.9361], ["N", 0.1102, 0.585, 0.0214], ["O", 0.0144, 0.3304, 0.3405], ["N", 0.8977, 0.961, 0.6957], ["N", 0.544, 0.1785, 0.8758], ["O", 0.1295, 0.5203, 0.5141], ["N", 0.8979, 0.9665, 0.9186], ["O", 0.4958, 0.5631, 0.6692], ["O", 0.8239, 0.0183, 0.1112], ["La", 0.6025, 0.7287, 0.7793], ["B", 0.3699, 0.3718, 0.8814], ["N", 0.5817, 0.5193, 0.084], ["La", 0.2964, 0.4335, 0.2788], ["La", 0.8083, 0.8446, 0.5456], ["La", 0.1078, 0.9397, 0.5758], ["O", 0.9635, 0.9318, 0.4075], ["O", 0.8858, 0.6703, 0.2426], ["La", 0.0338, 0.1324, 0.8831], ["La", 0.119, 0.2846, 0.5496], ["O", 0.6567, 0.2804, 0.0192], ["O", 0.4775, 0.7475, 0.9864], ["O", 0.5654, 0.1048, 0.0772], ["O", 0.524, 0.4378, 0.3828], ["O", 0.3738, 0.5472, 0.1067], ["O", 0.6225, 0.8801, 0.9302], ["O", 0.211, 0.1546, 0.014], ["O", 0.1337, 0.7374, 0.172], ["B", 0.3942, 0.6231, 0.6702], ["B", 0.5869, 0.1902, 0.9978], ["O", 0.9899, 0.1226, 0.4804], ["N", 0.9619, 0.3582, 0.658], ["La", 0.0782, 0.688, 0.3841], ["N", 0.4416, 0.4607, 0.9182], ["B", 0.8693, 0.7444, 0.1561], ["O", 0.6131, 0.7271, 0.5421], ["B", 0.8584, 0.133, 0.1347], ["B", 0.9217, 0.3117, 0.7696], ["La", 0.98, 0.4223, 0.0551], ["B", 0.8014, 0.6419, 0.3339], ["N", 0.1963, 0.8477, 0.9909], ["O", 0.7894, 0.186, 0.2138], ["O", 0.1673, 0.1151, 0.7085], ["O", 0.0184, 0.7555, 0.5698], ["B", 0.5562, 0.8337, 0.0157], ["La", 0.7195, 0.0448, 0.8278], ["O", 0.1152, 0.5448, 0.2297], ["La", 0.656, 0.0232, 0.2581], ["B", 0.4437, 0.2017, 0.2324], ["La", 0.4724, 0.2836, 0.5129]]}, "run_times": ["r²SCAN and HSE06 on the channel in our DFT code, 2 runs (3 to 12 atoms): 24 to 45 s each on 16 vCPUs (AMD EPYC, Intel Xeon).", "melt, quench and vibrations of the glass with PET-MAD, 6 runs (115 atoms): 1,435 to 3,580 s each on 4 vCPUs (AMD EPYC, Intel Xeon).", "r²SCAN relaxation of the glass in our DFT code, 6 runs (115 atoms): 233 to 1,239 s each on 16 vCPUs (AMD EPYC, Intel Xeon).", "levels of the glass in our DFT code, once with HSE06 and twice with dielectric-dependent PBE0, 6 runs (115 atoms): 185 to 329 s each on 16 vCPUs (AMD EPYC).", "melt and quench of the film with PET-MAD, 16 runs (150 atoms): 1,401 to 4,315 s each on 4 vCPUs (AMD EPYC, Intel Xeon).", "relaxation of the sheet on the film with PET-MAD and D3, 16 runs (186 atoms): 376 to 852 s each on 4 vCPUs (AMD EPYC, Intel Xeon).", "r²SCAN+rVV10 relaxation of the stack in our DFT code, 16 runs (186 atoms): 89 to 483 s each on 16 vCPUs (AMD EPYC, Intel Xeon)."]}